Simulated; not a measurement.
{"film": "Mo", "face": "Mo(110)", "precursor": "Mo(PhEt)2", "co_reactants": ["HCOOH"], "abbreviations": {"PhEt": "ethylbenzene, C8H10"}, "about": "A calculated cycle of thermal atomic layer deposition (ALD), in growth on one face of the film itself, so it says nothing of nucleation on another material. Its values are calculated, and use a measurement only where they say so. The precursor and the process may never have been tried, and volatility wasn't calculated. * marks an adsorbed species, (g) a gas and (s) a solid. Formulas show which atoms are joined, and no multiple bonds.", "caveat": "In rev-vdW-DF2's tests of this slab with Cl, CO and an adatom, a finer k-mesh than the energies' moved an energy of adsorption by up to 0.03 eV (1.5%), a wider cell (where the site was the same) by 0.02 eV (0.8%), and more held layers by 0.02 eV (0.9%), where the percentages are of those energies' mean size. ", "series": ["Thermal ALD on Mo(110) with HCOOH, in which the metal's precursor changes", "Thermal ALD on Mo(110) from Mo(PhEt)2, in which the co-reactant changes", "Thermal ALD from Mo(PhEt)2 and HCOOH, in which the film or its face changes"], "conditions": "Mo(PhEt)2 at 10 Pa for 2 s, then HCOOH at 100 Pa for 10 s, each followed by 5 s in vacuum.", "method": {"slab": "The slab was cut from the crystal at rev-vdW-DF2's lattice (a = 3.149 Å), and is 6.7 Å thick, with its lowest 50% of atoms held.", "dft": "Plane-wave PAW DFT in our DFT code. Each adsorbed fragment and each step was calculated alone on a slab about 11 to 14 Å wide. Learned potentials proposed poses and paths, and rev-vdW-DF2 gave the structures and the adsorbates' harmonic vibrations. r²SCAN+rVV10, optB88-vdW and RPBE are single points on those. optB88-vdW is close kin to rev-vdW-DF2, so their agreement shows little. RPBE has no dispersion, and can leave a molecule unbound on those structures, which acts as a false barrier to its landing, so its kinetics means little for bulky precursors.", "network": "The steps were listed by rule: the loss of each ligand, the scissions of small fragments, chosen transfers of H and of ligands, and the ways to volatile products. A step outside that list may be faster. A metal complex or silane that any of our cycles doses is taken only in the pose in which it lands, even where a step makes it on the face. Some have a form that is lower by 0.2 to about 2 eV, so such a step can be far too slow. A larger ligand breaks down only by the one or two routes that a rough search with the learned potential PET-MAD found easiest, and takes H in one order. That choice matters: for one Ru precursor, adding other cycles' carbon fragments cut the growth 7 to 600 times, and the precursor's own deposition thousands of times.", "rates": "Harmonic transition-state theory, on the adsorbates' own modes less a saddle's lowest, with those under 50 cm⁻¹ raised to that, and ideal gases with their full entropy. There's no tunnelling, and equivalent paths count once. Diffusion and a molecule's landing in its adsorbed state are assumed to have no barrier. An atom joins or leaves a solid, with no barrier, as a bare adatom. On a flat face a lone one usually lies well above the solid, so the last ligand may leave more easily at a real step or island. A metal atom can also do so with one of the face's O, as at a kink, and in a further run with one halogen. Either can give etching, which may or may not be real. Where DFT's layers of a compound film's own elements, or of Al or Zn, gather into islands, atoms also pass straight between those and the solids, which can speed etching as well as growth, though a step's values are a lone adatom's. Other atoms first have to leave theirs.", "simulation": "Our own mean-field rate equations, with 15 sites a nm² and nothing fitted to measurements, ran from the clean face for up to 100 cycles. Residues can go on building up for thousands, so even a growth that isn't marked as still changing may later fall, or stop. By-products never return, one with a metal, Si or B but no C or H leaves no faster than its vapour pressure in that functional allows (where it isn't also a reactant, and the calculated solids and 100 Pa of O2 can make it up; RPBE's is often many powers of ten above the others', and can give false etching), and the face keeps its structure. In a cycle, residues stay on top and block the face, and a solid that their chemical potentials favour is only noted. The precursor was also run by itself, on the steps that all its cycles on this face share, and once more with its metal's carbides, nitrides, oxides and phosphides free to grow and one atomic layer of the film within reach. Any carbon of its own can also become graphite, with no barrier, in a third such run, and in no other. In those three its own O, and its N except on a nitride, are crowded as its other fragments are. No other solid has a surface of its own, so the model can miss the growth of an oxide that ends a real window. The cycles ended sooner only where they repeated exactly, or were very slow to integrate. Any others are marked as still changing if their deposit varied by over 5% plus 0.005 atoms a nm² in the last 30, unless they swing. A swing's mean can depend on the time steps. Bare foreign adatoms that are under 1e-20 a site name no solid, unless the face also holds islands of them, or bare carbon chains.", "crowding": "A fragment's binding weakens as in DFT's layers of it, or of one with the same two or more atoms other than H, and steeply beyond the densest, which a small cell can make too sharp for a large ligand. Any other, and NH3, is raised by the layer's spreading pressure times its van der Waals footprint, and if it's volatile by at most its binding. Any attraction in DFT's layers is left out, unless single atoms gather into islands. A gas with a calculated vapour pressure counts as volatile above 1e-4 Pa, a sharp switch that can itself start or stop the growth. Only this cycle's own layers lend their curves, so another cycle on this face may crowd the same fragment differently. A molecule that may lie on top of the layer takes almost no room, so one that evaporates slowly can pile up past a layer. A metal complex's saddle is raised as its reactants are, and any other by the mean of its two sides. There are no hydrogen bonds between unlike species, so NH3 and H2O are hindered too much. In 5678 of our rev-vdW-DF2 calculations of a fragment or a saddle in a layer of another, made after this rule was chosen, the mean rise was 0.52 eV, and 0.80 eV by this rule, whose mean error was 0.50 eV (77% of the rises' mean size). 40% of those layers were of O, CO, Cl or F, and 75% on pure metals. A full layer can jam, since a step's products need their whole size in it, which can give a false lack of growth. Growth can be very sensitive to those sizes: making one residue 7% smaller cut one cycle's a hundredfold, and giving fragments that differ only in H their own sizes, in place of one, moved some onsets by over 200 K, in several functionals alike. The model also assumes that H crowds only H, that bare metal atoms crowd only each other, that a co-reactant's own O, N, halogen, Si, B, Al or Zn species crowd only each other (but for O beside a halide or oxide precursor), and that all the rest crowd each other. In DFT's layers those groups do crowd each other. The assumption stands in for a real layer's defects and for reactions on top of it, so the groups' amounts can add up to more than a real face holds. One further run has a single group. Where a layer was calculated in two cells, and its lone fragment binds more strongly in the wider one than in the narrower, that gain is left out, as is any smaller repulsion."}, "checks_against_measurements": ["This model missed our pass mark against published processes (70% of each outcome right, and temperatures within 50 K, better than guessing their median and 75% in order). So did an earlier version, whose cases guided its changes. It ran at its own doses, on flat faces, and is fitted to no case, but wasn't built blind to any. Growth counted, self-limited or not, at any temperature that the paper tried, unless one foreign solid stayed favoured. The figures are rev-vdW-DF2's. Its new cases are too few for a pass. Of 6 processes that grew the metal, it grew it in 3, but all of those are just old cases with one more dose. In 6 that grew an oxide or a nitride, it grew no metal, but nothing else either. For 7 precursors, its temperatures of decomposition were a mean 219 K from the published ones (42% of the absolute temperature; +162 K with its sign), or 120 K (23%; +40 K) if their carbon can become graphite, against 85 K for guessing their median. Many of the published ones are only upper bounds, and one is disputed. On the old cases, which are no test of the changes, it grew the metal in 19 of the 24 that did (RPBE in 4, and rev-vdW-DF2 in 2 if every adsorbate crowds every other), and wrongly in 3 of the 11 that didn't. It was off by 78 K (16%; +58 K) in 18 lowest reported temperatures of growth, against 47 K for guessing, and by 267 K (50%; +255 K) in 8 of decomposition, or 126 K (24%; +37 K) with graphite, against 86 K. Temperatures outside 50 to 650 °C count as those ends, and without graphite 9 of the 15 precursors didn't decompose below 650 °C. Most of the processes that grew the metal burn the ligands of Ru, Rh or Ir, and none confirms the model's growth from a chloride, or of a silicide or an aluminide.", "Against the tabulated enthalpies of 26 whole reactions of 12 precursors (halides, carbonyls and RuO₄), for each molecule of precursor, the mean absolute error was 1.57 eV (47% of the mean size) in rev-vdW-DF2, 1.59 (47%) in r²SCAN+rVV10, 1.94 (57%) in optB88-vdW and 1.76 (52%) in RPBE. Every one was too far uphill in every method, so the methods' spread doesn't show this error. VASP repeated three of them in all but RPBE, and was a further 0.05 to 0.36 eV uphill (2% to 13% of the error). In rev-vdW-DF2, 93 differences between them of over 0.3 eV (5.1 on average) were 15% off, and 95% had the right sign. So rev-vdW-DF2 missed our pass mark (0.5 eV and 15%). For 3 that burn two precursors' ligands, the mean absolute error was 5.53 eV (8.9% of the mean size) in rev-vdW-DF2, 4.46 (7.1%) in r²SCAN+rVV10, 5.67 (9.1%) in optB88-vdW and 4.88 (7.8%) in RPBE. So rev-vdW-DF2 missed our pass mark (the same).", "Against 15 barriers of small molecules on Ru, Rh, Ir and NiAl, derived from measurements (three are those of functionals that match molecular beams, one of them RPBE), the mean absolute error was 0.41 eV (46% of the mean size) in rev-vdW-DF2, 0.50 (55%) in r²SCAN+rVV10, 0.35 (39%) in optB88-vdW and 0.16 (18%) in RPBE. On average rev-vdW-DF2 put the 7 from the gas 0.56 eV (77%) too low, the 5 splittings on the surface 0.29 eV (31%) too low and the 3 recombinations 0.28 eV (22%) too high. In rev-vdW-DF2, 29 differences between them of over 0.2 eV (0.87 on average) were 58% off, and 86% had the right sign. So rev-vdW-DF2 missed our pass mark (0.2 eV and 25%, with differences under 50% off and 85% right in sign). RPBE met it. Trends between faces are barely tested. No measured case had a halogen, a precursor or a large ligand, or was on Mo or a silicide.", "Against 9 binding energies of H, O and small molecules on Ru, Rh and Ir, derived from measurements, the mean absolute error was 0.33 eV (29% of the mean size) in rev-vdW-DF2, 0.49 (43%) in r²SCAN+rVV10, 0.33 (29%) in optB88-vdW and 0.29 (25%) in RPBE. In rev-vdW-DF2, all of them were too strong. RPBE's error is mostly that of NH₃ and two alkanes, which it binds too weakly or not at all. In rev-vdW-DF2, 7 differences between them of over 0.2 eV (0.61 on average) were 25% off, and 100% had the right sign. So rev-vdW-DF2 missed our pass mark (0.2 eV and 25%, with differences under 50% off and 85% right in sign). Trends between faces are barely tested. No measured case had a halogen, a precursor or a large ligand, or was on Mo or a compound."], "this_network": {"fragments": 69, "steps": {"with a saddle": 95, "with no saddle on their lowest proposed path": 1, "with an estimated top": 3}, "layers": 12}, "how_steps_are_given": "Each functional's list is the reaction energy and the barrier (electronic, in eV), and log10 of the rate constant per second at 200, 300 and 400 °C. All are for the bare face, and count from reactants that lie apart, so crowding changes them. A rate is the constant times each reactant's coverage, and a landing's is for one site at its dose's pressure. The bonds and the prefactor are rev-vdW-DF2's, and the prefactor goes with the electronic barrier at 300 °C. The lists of fastest steps rank only scissions, chosen transfers and desorption, and not additions or most other reverse steps, which may be faster.", "cycle": {"simulation": "rev-vdW-DF2's at 400 °C", "outcome": "self-limited growth", "its last cycle's balance for each Mo atom, to two figures, without traces but with side reactions, which an endless supply of gas can make huge": "Mo(PhEt)2(g) + 1.6e+07 HCOOH(g) → Mo(s) + 0.1 cyclo[C(CCH)CHCHCHCHCH](g) + 1.6e+07 CO2(g) + 32 CO(g) + 1.6e+07 H2(g) + 1.1 H2O(g)", "route": "One closed route along that cycle's net flows, for one unit of Mo. Others run beside it, so its net reaction needn't be the balance.", "net": {"reaction": "Mo(PhEt)2(g) + 16 HCOOH(g) → Mo(s) + 32 CO(g) + 26 H2(g)", "electronic energy, and free energy at 200, 300 and 400 °C with each gas at 1 bar, in eV": {"rev-vdW-DF2": [40.22, 6.08, 0.39, -5.34], "r²SCAN+rVV10": [43.72, 9.58, 3.88, -1.85], "optB88-vdW": [37.46, 3.32, -2.38, -8.11], "RPBE": [34.01, -0.13, -5.83, -11.56]}, "agreement": "The functionals disagree on the sign at 300 °C, where they differ by up to 9.71 eV, or 311% of its mean size.", "by_other_methods": {"about": "Enthalpy at 298 K, partly from measurement. The gases and the solid's free atoms are in each method, in Gaussians, with rev-vdW-DF2's vibrations. The atoms condense by their elements' measured enthalpies of sublimation (CRC Handbook, 2000), and a compound forms from its elements in rev-vdW-DF2. It has no spin–orbit coupling, whose lowering of a heavy atom would put deposition further downhill. No rate or simulation uses it. Against the tabulated enthalpies of 12 reductions of gaseous halides and oxides by H₂, the mean absolute error was 0.46 eV (20% of the mean size) in ωB97M-V, 0.55 (23%) in ωB97M(2) and 0.35 (15%) in CCSD(T). So ωB97M-V missed our pass mark (0.5 eV and 15%). On the 26 reactions by which the slabs' methods were checked, the mean absolute error was 0.72 eV (21% of the mean size) in ωB97M-V, 0.85 (25%) in ωB97M(2) and 0.32 (9.4%) in CCSD(T). On the 3 that burn ligands, the mean absolute error was 1.68 eV (2.7% of the mean size) in ωB97M-V, 1.68 (2.7%) in ωB97M(2) and 0.32 (2.1%) in CCSD(T) (on the 1 that gave a value). No scored case had Rh or Ir.", "enthalpy_at_25_°C_eV": {"CCSD(T)": 23.2, "ωB97M-V": 25.22, "ωB97M(2)": 24.93}}}, "doses": [{"dose": "Mo(PhEt)2", "sum": "Mo(PhEt)2(g) → Mo(s) + 10 H2(g) + 8 C2*", "steps": [{"step": "Mo(PhEt)2(g) → Mo(PhEt)2*", "rev-vdW-DF2": [-2.2, 0.0, 3.7, 3.6, 3.6], "r²SCAN+rVV10": [-2.51, 0.0, 3.7, 3.6, 3.6], "optB88-vdW": [-2.11, 0.0, 3.7, 3.6, 3.6], "RPBE": [0.21, 0.21, -3.6, -3.2, -2.9]}, {"step": "Mo(PhEt)2* → Mo(cyclo[C(CHCH3)CHCHCHCHCH])(PhEt)* + H*", "rev-vdW-DF2": [-3.53, 0.38, 10.5, 11.1, 11.5], "r²SCAN+rVV10": [-3.86, 0.4, 10.4, 10.9, 11.4], "optB88-vdW": [-3.21, 0.44, 9.9, 10.5, 11.0], "RPBE": [-2.18, 0.46, 9.7, 10.4, 10.9], "bonds_at_the_saddle": "C–H 1.47 Å", "log10_prefactor": 14.4}, {"step": "Mo(cyclo[C(CHCH3)CHCHCHCHCH])(PhEt)* → Mo(PhEt)* + cyclo[C(CHCH3)CHCHCHCHCH]*", "rev-vdW-DF2": [-0.51, 0.75, 4.5, 6.1, 7.2], "r²SCAN+rVV10": [-0.55, 0.85, 3.5, 5.2, 6.5], "optB88-vdW": [-0.59, 0.53, 6.9, 8.1, 8.9], "RPBE": [-0.69, 0.08, 11.6, 12.0, 12.2], "bonds_at_the_saddle": "Mo–C 2.95 Å", "log10_prefactor": 12.7}, {"step": "Mo(PhEt)* → Mo(cyclo[C(CHCH3)CHCHCHCHCH])* + H*", "rev-vdW-DF2": [-0.53, 0.46, 9.0, 9.6, 10.1], "r²SCAN+rVV10": [-0.67, 0.41, 9.6, 10.1, 10.5], "optB88-vdW": [-0.4, 0.55, 8.1, 8.9, 9.4], "RPBE": [-0.12, 0.72, 6.2, 7.3, 8.1], "bonds_at_the_saddle": "C–H 1.44 Å", "log10_prefactor": 13.7}, {"step": "Mo(cyclo[C(CHCH3)CHCHCHCHCH])* → Mo* + cyclo[C(CHCH3)CHCHCHCHCH]*", "rev-vdW-DF2": [-0.16, 0.58, 7.0, 8.1, 8.9], "r²SCAN+rVV10": [-0.16, 0.63, 6.5, 7.7, 8.5], "optB88-vdW": [-0.22, 0.49, 8.0, 8.9, 9.6], "RPBE": [-0.3, 0.49, 8.0, 8.9, 9.6], "bonds_at_the_saddle": "Mo–C 2.98 Å", "log10_prefactor": 13.2}, {"step": "cyclo[C(CHCH3)CHCHCHCHCH]* → cyclo[C(CHCH2)CHCHCHCHCH]* + H*", "times": "2", "rev-vdW-DF2": [-0.69, 0.33, 10.6, 11.0, 11.3], "r²SCAN+rVV10": [-0.75, 0.36, 10.3, 10.8, 11.1], "optB88-vdW": [-0.66, 0.39, 9.9, 10.5, 10.8], "RPBE": [-0.6, 0.41, 9.8, 10.3, 10.7], "bonds_at_the_saddle": "C–H 1.52 Å", "log10_prefactor": 13.9}, {"step": "cyclo[C(CHCH2)CHCHCHCHCH]* → cyclo[C(CHCH)CHCHCHCHCH]* + H*", "times": "2", "rev-vdW-DF2": [-0.29, 0.62, 7.9, 8.8, 9.5], "r²SCAN+rVV10": [-0.33, 0.67, 7.3, 8.4, 9.1], "optB88-vdW": [-0.23, 0.65, 7.5, 8.5, 9.3], "RPBE": [-0.22, 0.66, 7.4, 8.5, 9.2], "bonds_at_the_saddle": "C–H 1.67 Å", "log10_prefactor": 14.3}, {"step": "cyclo[C(CHCH)CHCHCHCHCH]* → cyclo[C(CCH)CHCHCHCHCH]* + H*", "times": "2", "rev-vdW-DF2": [-0.64, 0.48, 9.3, 10.0, 10.5], "r²SCAN+rVV10": [-0.74, 0.46, 9.4, 10.1, 10.6], "optB88-vdW": [-0.57, 0.56, 8.5, 9.3, 9.9], "RPBE": [-0.62, 0.51, 8.9, 9.7, 10.2], "bonds_at_the_saddle": "C–H 1.48 Å", "log10_prefactor": 14.2}, {"step": "cyclo[C(CCH)CHCHCHCHCH]* → cyclo[C(CCH)CCHCHCHCH]* + H*", "times": "2", "rev-vdW-DF2": [0.17, 1.01, 3.8, 5.4, 6.6], "r²SCAN+rVV10": [0.15, 1.07, 3.1, 4.9, 6.1], "optB88-vdW": [0.18, 1.07, 3.1, 4.9, 6.1], "RPBE": [0.2, 1.06, 3.2, 4.9, 6.2], "bonds_at_the_saddle": "C–H 1.57 Å", "log10_prefactor": 14.3}, {"step": "cyclo[C(CCH)CCHCHCHCH]* → cyclo[C(C)CCHCHCHCH]* + CH*", "times": "2", "rev-vdW-DF2": [-0.04, 1.12, 1.8, 3.8, 5.2], "r²SCAN+rVV10": [-0.11, 1.16, 1.3, 3.4, 4.8], "optB88-vdW": [-0.08, 1.12, 1.8, 3.8, 5.2], "RPBE": [-0.06, 1.15, 1.5, 3.5, 5.0], "bonds_at_the_saddle": "C–C 2.04 Å", "log10_prefactor": 13.6}, {"step": "cyclo[C(C)CCHCHCHCH]* → CCHCHCHCHCC*", "times": "2", "rev-vdW-DF2": [-0.69, 0.92, 3.9, 5.6, 6.7], "r²SCAN+rVV10": [-0.86, 0.89, 4.2, 5.8, 6.9], "optB88-vdW": [-0.68, 0.97, 3.3, 5.1, 6.3], "RPBE": [-0.73, 0.92, 3.9, 5.5, 6.7], "bonds_at_the_saddle": "C–C 1.89 Å", "log10_prefactor": 13.6}, {"step": "CCHCHCHCHCC* → CCHCHCCHCC* + H*", "times": "2", "rev-vdW-DF2": [-0.28, 0.6, 8.3, 9.2, 9.9], "r²SCAN+rVV10": [-0.36, 0.61, 8.2, 9.1, 9.8], "optB88-vdW": [-0.27, 0.66, 7.6, 8.6, 9.4], "RPBE": [-0.26, 0.65, 7.7, 8.8, 9.5], "bonds_at_the_saddle": "C–H 1.61 Å", "log10_prefactor": 14.4}, {"step": "CCHCHCCHCC* → CHCCHCC* + CHC*", "times": "2", "rev-vdW-DF2": [-0.62, 0.95, 4.0, 5.6, 6.7], "r²SCAN+rVV10": [-0.67, 0.96, 3.9, 5.5, 6.6], "optB88-vdW": [-0.53, 1.09, 2.5, 4.4, 5.7], "RPBE": [-0.6, 1.09, 2.5, 4.3, 5.6], "bonds_at_the_saddle": "C–C 1.80 Å", "log10_prefactor": 13.9}, {"step": "CHCCHCC* → CHCCH* + C2*", "times": "2", "rev-vdW-DF2": [-0.47, 0.92, 3.7, 5.3, 6.5], "r²SCAN+rVV10": [-0.61, 0.87, 4.2, 5.7, 6.8], "optB88-vdW": [-0.46, 0.97, 3.2, 4.9, 6.1], "RPBE": [-0.43, 1.02, 2.7, 4.5, 5.7], "bonds_at_the_saddle": "C–C 2.06 Å", "log10_prefactor": 13.4}, {"step": "CHCCH* → CHC* + CH*", "times": "2", "rev-vdW-DF2": [-0.78, 0.51, 7.9, 8.9, 9.5], "r²SCAN+rVV10": [-0.92, 0.51, 8.0, 8.9, 9.6], "optB88-vdW": [-0.83, 0.51, 8.0, 9.0, 9.6], "RPBE": [-0.83, 0.5, 8.1, 9.0, 9.6], "bonds_at_the_saddle": "C–C 1.96 Å", "log10_prefactor": 13.4}, {"step": "CHC* → C2* + H*", "times": "4", "rev-vdW-DF2": [-0.15, 1.0, 3.8, 5.5, 6.6], "r²SCAN+rVV10": [-0.21, 1.02, 3.6, 5.3, 6.5], "optB88-vdW": [-0.14, 1.05, 3.3, 5.1, 6.3], "RPBE": [-0.1, 1.05, 3.3, 5.0, 6.3], "bonds_at_the_saddle": "C–H 1.39 Å", "log10_prefactor": 14.3}, {"step": "CH* → C* + H*", "times": "4", "rev-vdW-DF2": [-0.01, 1.11, 2.3, 4.2, 5.5], "r²SCAN+rVV10": [-0.03, 1.18, 1.5, 3.5, 4.9], "optB88-vdW": [0.04, 1.17, 1.6, 3.6, 5.0], "RPBE": [0.16, 1.24, 0.9, 3.0, 4.5], "bonds_at_the_saddle": "C–H 1.53 Å", "log10_prefactor": 13.9}, {"step": "2 C* → C2*", "times": "2", "rev-vdW-DF2": [-0.13, 1.65, -4.3, -1.3, 0.9], "r²SCAN+rVV10": [-0.1, 1.72, -5.0, -1.9, 0.4], "optB88-vdW": [-0.21, 1.57, -3.5, -0.6, 1.4], "RPBE": [-0.35, 1.39, -1.5, 1.1, 2.8], "bonds_at_the_saddle": "C–C 2.06 Å", "log10_prefactor": 13.2}, {"step": "2 H* → H2*, with no saddle by assumption", "times": "10", "note": "Many starts of H2* fell apart as they relaxed on the learned potential PET-MAD, so the simulation lets it split and rejoin with no saddle, beside any path that has one. DFT didn't test that.", "reaction_energy_eV": {"rev-vdW-DF2": 1.01, "r²SCAN+rVV10": 1.13, "optB88-vdW": 0.99, "RPBE": 0.95}}, {"step": "H2* → H2(g)", "times": "10", "rev-vdW-DF2": [0.4, 0.4, 10.5, 11.1, 11.6], "r²SCAN+rVV10": [0.49, 0.49, 9.5, 10.3, 10.9], "optB88-vdW": [0.35, 0.35, 11.0, 11.6, 11.9], "RPBE": [0.21, 0.21, 12.6, 12.8, 13.0], "log10_prefactor": 14.7}, {"step": "Mo* → Mo(s)", "reaction_energy_eV": {"rev-vdW-DF2": -1.12, "r²SCAN+rVV10": -1.18, "optB88-vdW": -1.03, "RPBE": -0.99}}]}, {"dose": "HCOOH", "sum": "16 HCOOH(g) + 8 C2* → 32 CO(g) + 16 H2(g)", "steps": [{"step": "HCOOH(g) → HCOOH*", "times": "16", "rev-vdW-DF2": [-1.69, 0.0, 5.1, 5.0, 5.0], "r²SCAN+rVV10": [-1.93, 0.0, 5.1, 5.0, 5.0], "optB88-vdW": [-1.72, 0.0, 5.1, 5.0, 5.0], "RPBE": [-0.67, 0.0, 5.1, 5.0, 5.0]}, {"step": "HCOOH* → COOH* + H*", "times": "16", "rev-vdW-DF2": [-0.42, 0.42, 10.2, 10.8, 11.2], "r²SCAN+rVV10": [-0.53, 0.41, 10.3, 10.9, 11.3], "optB88-vdW": [-0.34, 0.49, 9.4, 10.1, 10.7], "RPBE": [-0.51, 0.29, 11.6, 12.0, 12.2], "bonds_at_the_saddle": "C–H 1.40 Å", "log10_prefactor": 14.5}, {"step": "COOH* → CO* + OH*", "times": "16", "rev-vdW-DF2": [-1.19, 0.37, 9.3, 10.0, 10.4], "r²SCAN+rVV10": [-1.26, 0.44, 8.6, 9.4, 9.9], "optB88-vdW": [-1.26, 0.32, 9.9, 10.4, 10.8], "RPBE": [-1.15, 0.38, 9.2, 9.8, 10.3], "bonds_at_the_saddle": "C–O 1.84 Å", "log10_prefactor": 13.2}, {"step": "OH* → H* + O*", "times": "16", "rev-vdW-DF2": [-1.12, 0.65, 8.0, 8.9, 9.6], "r²SCAN+rVV10": [-1.17, 0.69, 7.6, 8.6, 9.3], "optB88-vdW": [-1.12, 0.7, 7.4, 8.5, 9.2], "RPBE": [-1.11, 0.64, 8.1, 9.0, 9.7], "bonds_at_the_saddle": "O–H 1.16 Å", "log10_prefactor": 14.6}, {"step": "C2* + H* → CHC*", "times": "8", "rev-vdW-DF2": [0.15, 1.15, 1.3, 3.4, 4.9], "r²SCAN+rVV10": [0.21, 1.24, 0.4, 2.6, 4.2], "optB88-vdW": [0.14, 1.19, 0.9, 3.0, 4.6], "RPBE": [0.1, 1.15, 1.3, 3.4, 4.9], "bonds_at_the_saddle": "C–H 1.39 Å", "log10_prefactor": 13.5}, {"step": "CHC* + H* → C2H2*", "times": "8", "rev-vdW-DF2": [0.03, 1.1, 2.0, 4.1, 5.5], "r²SCAN+rVV10": [0.08, 1.2, 1.0, 3.2, 4.8], "optB88-vdW": [0.01, 1.11, 1.9, 4.0, 5.4], "RPBE": [-0.01, 1.1, 2.0, 4.1, 5.5], "bonds_at_the_saddle": "C–H 1.69 Å", "log10_prefactor": 13.8}, {"step": "C2H2* → 2 CH*", "times": "8", "rev-vdW-DF2": [-0.02, 1.07, 2.5, 4.4, 5.8], "r²SCAN+rVV10": [-0.13, 1.07, 2.5, 4.4, 5.8], "optB88-vdW": [-0.04, 1.06, 2.6, 4.5, 5.8], "RPBE": [-0.05, 1.07, 2.5, 4.4, 5.8], "bonds_at_the_saddle": "C–C 2.02 Å", "log10_prefactor": 13.8}, {"step": "CH* + O* → HCO*", "times": "16", "rev-vdW-DF2": [1.84, 2.14, -9.7, -5.7, -2.9], "r²SCAN+rVV10": [2.01, 2.3, -11.4, -7.1, -4.1], "optB88-vdW": [1.86, 2.13, -9.7, -5.7, -2.9], "RPBE": [1.83, 2.15, -9.9, -5.8, -3.0], "bonds_at_the_saddle": "C–O 1.76 Å", "log10_prefactor": 13.1}, {"step": "HCO* → CO* + H*", "times": "16", "rev-vdW-DF2": [-0.12, 0.67, 7.5, 8.6, 9.4], "r²SCAN+rVV10": [-0.16, 0.69, 7.3, 8.4, 9.2], "optB88-vdW": [-0.1, 0.7, 7.2, 8.3, 9.2], "RPBE": [-0.27, 0.53, 9.0, 9.8, 10.4], "bonds_at_the_saddle": "C–H 1.42 Å", "log10_prefactor": 14.5}, {"step": "CO* → CO(g)", "times": "32", "rev-vdW-DF2": [1.97, 1.97, -4.7, -1.1, 1.4], "r²SCAN+rVV10": [2.17, 2.17, -6.7, -2.8, -0.1], "optB88-vdW": [1.91, 1.91, -4.0, -0.5, 1.8], "RPBE": [1.45, 1.45, 0.9, 3.5, 5.3], "log10_prefactor": 16.2}, {"step": "2 H* → H2*, with no saddle by assumption", "times": "16", "values": "as above"}, {"step": "H2* → H2(g)", "times": "16", "values": "as above"}]}]}, "competing_reactions": {"fastest_steps_of_each_reactant_and_ligand": {"Mo(PhEt)2*": [{"step": "Mo(PhEt)2* → Mo(cyclo[C(CHCH3)CHCHCHCHCH])(PhEt)* + H*", "values": "as above"}, {"step": "Mo(PhEt)2* → Mo(PhEt)* + PhEt*", "note": "Its top isn't a converged saddle, but is held where a learned potential's was.", "rev-vdW-DF2": [-3.34, 1.6, 3.4, 4.7], "r²SCAN+rVV10": [-3.56, 1.04, 2.1, 3.8, 5.1], "optB88-vdW": [-3.21, 1.09, 1.4, 3.3, 4.6], "RPBE": [-2.56, 1.12, 1.1, 3.1, 4.4], "log10_prefactor": 12.9}, {"step": "Mo(PhEt)2* → Mo(PhEt)2(g)", "rev-vdW-DF2": [2.2, 2.2, -5.5, -1.3, 1.5], "r²SCAN+rVV10": [2.51, 2.51, -8.9, -4.1, -0.8], "optB88-vdW": [2.11, 2.11, -4.5, -0.5, 2.2], "RPBE": [-0.21, 0.0, 13.0, 13.1, 13.1], "log10_prefactor": 18.0}], "HCOOH*": [{"step": "HCOOH* → HCO* + OH*", "rev-vdW-DF2": [-1.5, 0.25, 11.0, 11.5, 11.7], "r²SCAN+rVV10": [-1.63, 0.28, 10.7, 11.2, 11.5], "optB88-vdW": [-1.49, 0.22, 11.3, 11.7, 12.0], "RPBE": [-1.39, 0.21, 11.4, 11.8, 12.0], "bonds_at_the_saddle": "C–O 1.89 Å", "log10_prefactor": 13.7}, {"step": "HCOOH* → COOH* + H*", "values": "as above"}, {"step": "HCOOH* → CHOH* + O*", "rev-vdW-DF2": [-1.13, 0.38, 9.3, 10.0, 10.5], "r²SCAN+rVV10": [-1.21, 0.4, 9.1, 9.8, 10.3], "optB88-vdW": [-1.1, 0.36, 9.5, 10.1, 10.6], "RPBE": [-1.12, 0.39, 9.2, 9.9, 10.4], "bonds_at_the_saddle": "O–C 1.92 Å", "log10_prefactor": 13.3}, {"step": "HCOOH* → HCOOH(g)", "rev-vdW-DF2": [1.69, 1.69, 0.1, 3.2, 5.3], "r²SCAN+rVV10": [1.93, 1.93, -2.5, 1.0, 3.5], "optB88-vdW": [1.72, 1.72, -0.2, 2.9, 5.0], "RPBE": [0.67, 0.67, 11.0, 12.1, 12.9], "log10_prefactor": 18.0}], "PhEt*": [{"step": "PhEt* → cyclo[C(CHCH3)CHCHCHCHCH]* + H*", "rev-vdW-DF2": [-0.7, 0.19, 11.7, 11.8, 12.0], "r²SCAN+rVV10": [-0.85, 0.17, 11.9, 12.0, 12.1], "optB88-vdW": [-0.59, 0.24, 11.2, 11.4, 11.6], "RPBE": [-0.3, 0.37, 9.7, 10.3, 10.6], "bonds_at_the_saddle": "C–H 1.47 Å", "log10_prefactor": 13.5}, {"step": "PhEt* → PhEt(g)", "rev-vdW-DF2": [2.65, 2.65, -10.4, -5.4, -2.0], "r²SCAN+rVV10": [2.95, 2.95, -13.6, -8.0, -4.2], "optB88-vdW": [2.48, 2.48, -8.6, -3.9, -0.7], "RPBE": [0.8, 0.8, 9.3, 10.8, 11.9], "log10_prefactor": 17.9}]}, "the_precursor_alone": {"about": "One dose and purge of the precursor on the clean face at 400 °C, in rev-vdW-DF2's simulation.", "gases_given_off_less_taken_up_per_nm2": {"H2(g)": 9.1, "Mo(PhEt)2(g)": -0.94, "cyclo[C(CCH)CHCHCHCHCH](g)": 0.095}, "left_on_each_nm2": {"C2*": 6.7, "C*": 0.86}, "one_of_its_routes": "Mo(PhEt)2(g) → Mo(s) + 10 H2(g) + 8 C2*", "steps": [{"step": "Mo(PhEt)2(g) → Mo(PhEt)2*", "values": "as above"}, {"step": "Mo(PhEt)2* → Mo(cyclo[C(CHCH3)CHCHCHCHCH])(PhEt)* + H*", "values": "as above"}, {"step": "Mo(cyclo[C(CHCH3)CHCHCHCHCH])(PhEt)* → Mo(PhEt)* + cyclo[C(CHCH3)CHCHCHCHCH]*", "values": "as above"}, {"step": "Mo(PhEt)* → Mo(cyclo[C(CHCH3)CHCHCHCHCH])* + H*", "values": "as above"}, {"step": "Mo(cyclo[C(CHCH3)CHCHCHCHCH])* → Mo* + cyclo[C(CHCH3)CHCHCHCHCH]*", "values": "as above"}, {"step": "cyclo[C(CHCH3)CHCHCHCHCH]* → cyclo[C(CHCH2)CHCHCHCHCH]* + H*", "times": "2", "values": "as above"}, {"step": "cyclo[C(CHCH2)CHCHCHCHCH]* → cyclo[C(CHCH)CHCHCHCHCH]* + H*", "times": "2", "values": "as above"}, {"step": "cyclo[C(CHCH)CHCHCHCHCH]* → cyclo[C(CCH)CHCHCHCHCH]* + H*", "times": "2", "values": "as above"}, {"step": "cyclo[C(CCH)CHCHCHCHCH]* → cyclo[C(CCH)CCHCHCHCH]* + H*", "times": "2", "values": "as above"}, {"step": "cyclo[C(CCH)CCHCHCHCH]* → cyclo[C(C)CCHCHCHCH]* + CH*", "times": "2", "values": "as above"}, {"step": "cyclo[C(C)CCHCHCHCH]* → CCHCHCHCHCC*", "times": "2", "values": "as above"}, {"step": "CCHCHCHCHCC* → CCHCHCCHCC* + H*", "times": "2", "values": "as above"}, {"step": "CCHCHCCHCC* → CHCCHCC* + CHC*", "times": "2", "values": "as above"}, {"step": "CHCCHCC* → CHCCH* + C2*", "times": "2", "values": "as above"}, {"step": "CHCCH* → CHC* + CH*", "times": "2", "values": "as above"}, {"step": "CHC* → C2* + H*", "times": "4", "values": "as above"}, {"step": "CH* → C* + H*", "times": "4", "values": "as above"}, {"step": "2 C* → C2*", "times": "2", "values": "as above"}, {"step": "2 H* → H2*, with no saddle by assumption", "times": "10", "values": "as above"}, {"step": "H2* → H2(g)", "times": "10", "values": "as above"}, {"step": "Mo* → Mo(s)", "values": "as above"}]}, "by_thermodynamics": {"about": "Each reactant's most favourable overall reaction by itself or with the film, whatever its rate, among the calculated solids and this network's gases, by rev-vdW-DF2's free energy at 300 °C.", "Mo(PhEt)2": {"reaction": "31 Mo(s) + Mo(PhEt)2(g) → 16 Mo2C(s) + 10 H2(g)", "electronic energy, and free energy at 200, 300 and 400 °C with each gas at 1 bar, in eV": {"rev-vdW-DF2": [-8.81, -16.41, -17.45, -18.54], "r²SCAN+rVV10": [-7.02, -14.62, -15.66, -16.75], "optB88-vdW": [-8.04, -15.63, -16.67, -17.76], "RPBE": [-4.61, -12.21, -13.25, -14.34]}, "agreement": "The functionals agree on the sign at 300 °C, where they differ by up to 4.20 eV, or 27% of its mean size."}, "HCOOH": {"reaction": "3 Mo(s) + HCOOH(g) → Mo2C(s) + MoO2(s) + H2(g)", "electronic energy, and free energy at 200, 300 and 400 °C with each gas at 1 bar, in eV": {"rev-vdW-DF2": [-2.92, -2.76, -2.68, -2.61], "r²SCAN+rVV10": [-3.05, -2.89, -2.81, -2.74], "optB88-vdW": [-3.18, -3.03, -2.95, -2.87], "RPBE": [-1.71, -1.56, -1.48, -1.4]}, "agreement": "The functionals agree on the sign at 300 °C, where they differ by up to 1.47 eV, or 59% of its mean size."}}, "decomposition_in_the_gas": {"method": "Single points in Gaussian bases in our DFT code, on PBE0-D3(BJ) structures, for the single steps that a search with the learned potential OrbMol-v2 found likeliest. Saddles have transition-state theory's rates, and bonds that break without one a ceiling, from rejoining at every collision. The rates are for 10 Pa of the vapour in 100 Pa of N2, and are forward ones alone, so less is lost where the products rejoin. Surfaces, chains and routes of several steps aren't counted, and can be far faster. Against 5 measured rates of silanes' and aluminium alkyls' eliminations at high pressure, the rates were off by a mean factor of 18.1 in ωB97M-V, 19.8 in PBE0-D3(BJ) and 86.0 in r²SCAN-D4. As free-energy barriers, in ωB97M-V, 8 differences between them of over 0.2 eV (0.68 on average) were 29% off, and 100% had the right sign. So ωB97M-V missed our pass mark (tenfold, with differences under 50% off and 85% right in sign). No transition metal's rate was checked, nor the slowing at low pressure. These rates aren't in the simulation.", "Mo(PhEt)2": {"fastest_at_400_°C": "Mo(PhEt)2 → Mo(cyclo[C(CH2)CHCHCHCHCH])(PhEt) + CH3", "log10 of a ceiling on the calculated channels' forward rate per second at 200, 300 and 400 °C": {"ωB97M-V": [-14.9, -8.8, -4.5], "PBE0-D3(BJ)": [-14.3, -8.4, -4.2], "r²SCAN-D4": [-11.4, -6.0, -2.1], "ωB97M(2)": [-17.5, -11.0, -6.4]}}, "HCOOH": {"fastest_at_400_°C": "HCOOH → H2O + CO", "log10 of the calculated channels' forward rate per second at 200, 300 and 400 °C": {"ωB97M-V": [-18.4, -13.1, -9.4], "PBE0-D3(BJ)": [-18.0, -12.8, -9.1], "r²SCAN-D4": [-16.7, -11.7, -8.2], "ωB97M(2)": [-18.3, -13.0, -9.3], "CCSD(T)": [-18.4, -13.1, -9.3]}}}}, "simulated_growth": {"about": "Simulated every 25 °C. Growth is the metal's atoms a nm² in the last cycle, and counts from 0.15. It's unlimited, as in chemical vapour deposition, if it's over 30 or if a dose of the precursor by itself still deposits over a quarter as much after 200 to 1,900 s of it, on the shared steps, which lack any traps or routes that this cycle's add. That deposit may then still be changing, by tenfold or more. What one reactant deposits otherwise is named at about that share, and etching is a net loss of the metal. Such rates assume an endless supply of gas. Self-limited growth needn't be saturated, since the cycle may clear the residues that stop a reactant by itself. A window is where growth is self-limited, the metal's share of the deposit is within 9 at.% of the film's, the precursor doesn't go on depositing with its residues, and no foreign solid is named. One is named only if it's favoured at the end of every dose (in unlimited growth, of the precursor's), among the elements and the incomplete set of compounds, nearly all binary, that were calculated. The face also has to hold over one atom a nm² of each of its foreign elements, even if only in whole ligands, so a solid may be favoured within a window too. Of several, the one that gains most for each of its atoms is named, though another may be more stable. All four functionals put every checked deposition from a halide, a carbonyl or RuO4 too far uphill, by about half of its enthalpy's mean size, so a lack of growth, or etching, may be false even where they agree.", "doubt": "The precursor's carbon has no sink in the model's main runs, so any that stays shuts the face, and limits the growth by assumption. A lack of deposition by the precursor alone, or a window's upper end, is therefore no sign that it's stable. In the other limit, if its carbon can also become graphite with no barrier, which may be too easy, the precursor alone first goes on depositing at 200 °C in rev-vdW-DF2. Only bare C atoms and chains become graphite, so any other fragments can jam the face, and delay that by over 100 K. At 375 °C in rev-vdW-DF2; 400 °C in optB88-vdW, where no growth is given, Mo starts to deposit within 200 more cycles, though perhaps not as the pure film. A functional was run so long at one temperature at most, so growth may start late at others too. Near or below the simulated amounts of O*, DFT's layers rebuild the face or react, so their saturation is unsure, and a real face may go on reacting. Whether rev-vdW-DF2 has a window rests on which adsorbates are assumed to crowd each other.", "rev-vdW-DF2": {"outcomes": {"50 to 225 °C": "no growth of Mo, with solid MoO2 favoured", "250 °C": "no growth of Mo, with solid MoC favoured", "275 to 375 °C": "no growth of Mo, with solid C favoured", "400 to 650 °C": "self-limited growth"}, "°C": [100, 150, 200, 250, 300, 350, 400], "Mo in a cycle": [0, 0.021, 0, 0.11, 0, 0, 0.94], "Mo from the precursor alone, with no sink for its carbon": [0, 0, 0, 0, 0, 0, 0], "Mo from the precursor alone, if its residues can form solids, and its carbon graphite, with no barrier": [0, 0, 0.9, 5.1, 77, 740, 2900], "C left in broken ligands by its first dose": [19, 19, 19, 18, 14, 14, 14], "at_375_°C_where_the_cycles_give_no_growth": {"left_on_each_nm2": {"O*": 10, "C2*": 6.8, "C*": 0.78}, "Mo in a cycle, as the mean of the last 20 of 200 more": 1.0}}, "r²SCAN+rVV10": {"outcomes": {"50 to 250 °C": "no growth of Mo, with solid MoO2 favoured", "275 to 300 °C": "self-limited growth, with solid MoC favoured", "325 °C": "no growth of Mo, with solid C favoured", "350 to 375 °C": "self-limited growth, with solid MoO2 favoured", "400 to 650 °C": "self-limited growth"}, "°C": [100, 150, 200, 250, 300, 350, 400], "Mo in a cycle": [0, 0.0054, 0.029, 0.045, 0.47, 1.1, 1.1], "Mo from the precursor alone, with no sink for its carbon": [0, 0, 0, 0, 0, 0, 0], "Mo from the precursor alone, if its residues can form solids, and its carbon graphite, with no barrier": [0, 0, 0.012, 1.3, 8.1, 100, 700], "still_changing_in_the_last_cycle": "200 °C", "C left in broken ligands by its first dose": [20, 20, 20, 20, 18, 14, 14], "at_250_°C_where_the_cycles_give_no_growth": {"left_on_each_nm2": {"O*": 14, "C2*": 6.1, "H*": 2.1, "C*": 0.79}, "most_limiting_step": "CH* + O* → HCO*, in the dose and purge of HCOOH. Its barrier on the bare face is 2.30 eV. Made ten times faster both ways, it raises the growth a few cycles later from 0.045 to 0.14, the most of 41 tried that pile up no residue. Over the last 20 of 200 more cycles the mean growth is 0.14 with that haste, and 0.045 without."}}, "optB88-vdW": {"outcomes": {"50 to 225 °C": "no growth of Mo, with solid MoO2 favoured", "250 °C": "no growth of Mo, with solid MoC favoured", "275 to 425 °C": "no growth of Mo, with solid C favoured", "450 to 650 °C": "self-limited growth"}, "°C": [100, 150, 200, 250, 300, 350, 400], "Mo in a cycle": [0.026, 0.069, 0.023, 0.12, 0, 0, 0], "Mo from the precursor alone, with no sink for its carbon": [0, 0, 0, 0, 0, 0, 0], "Mo from the precursor alone, if its residues can form solids, and its carbon graphite, with no barrier": [0, 0, 1.1, 6.1, 95, 870, 2900], "still_changing_in_the_last_cycle": "150 °C", "earlier_cycles_that_did_grow_where_the_last_doesn't,_if_ten_or_more": {"150 °C": 34}, "C left in broken ligands by its first dose": [19, 19, 19, 16, 14, 14, 14], "at_400_°C_where_the_cycles_give_no_growth": {"left_on_each_nm2": {"C2*": 6.6, "O*": 3.9, "C*": 1.1}, "Mo in a cycle, as the mean of the last 20 of 200 more": 0.95}}, "RPBE": {"outcomes": {"50 to 100 °C": "no growth of Mo, with solid Mo4O11 favoured", "125 to 150 °C": "no growth of Mo, with solid Mo2C favoured", "175 °C": "no growth of Mo", "200 °C": "no growth of Mo, with solid Mo2C favoured", "225 °C": "no growth of Mo", "250 to 625 °C": "no growth of Mo, with solid Mo4O11 favoured", "650 °C": "no growth of Mo"}, "°C": [100, 150, 200, 250, 300, 350, 400], "Mo in a cycle": [0, 0, 0, 0, 0, 0, 0], "Mo from the precursor alone, with no sink for its carbon": [0, 0, 0, 0, 0, 0, 0], "Mo from the precursor alone, if its residues can form solids, and its carbon graphite, with no barrier": [0, 0, 0, 0, 0, 0, 0], "C left in broken ligands by its first dose": [0, 0, 0, 0, 0, 0, 0], "at_400_°C_where_the_cycles_give_no_growth": {"left_on_each_nm2": {"O*": 14}, "most_limiting_step": "Mo(PhEt)2* → Mo(cyclo[C(CHCH3)CHCHCHCHCH])(PhEt)* + H*, in the dose and purge of Mo(PhEt)2. Its barrier on the bare face is 0.46 eV. Made ten times faster both ways, it raises the growth a few cycles later from 0.00022 to 0.0021, the most of 44 tried that pile up no residue. Over the last 20 of 200 more cycles the mean growth is 0.0021 with that haste, and 0.00022 without."}}, "rev-vdW-DF2, if every adsorbate crowds every other": {"50 to 125 °C": "no growth of Mo, with solid C favoured", "150 to 175 °C": "no growth of Mo, with solid MoO2 favoured", "200 to 400 °C": "no growth of Mo, with solid C favoured", "425 to 575 °C": "no growth of Mo, with solid MoO2 favoured", "600 to 650 °C": "no growth of Mo, with solid MoO2 favoured; the precursor by itself deposits more if its residues can form MoC"}}, "one_simulated_cycle": {"about": "Cycle 100 of rev-vdW-DF2's simulation at 400 °C, on each nm². Only the largest amounts are given.", "doses": [{"dose": "Mo(PhEt)2", "gases_given_off_less_taken_up": {"H2(g)": 9.1, "Mo(PhEt)2(g)": -0.94, "cyclo[C(CCH)CHCHCHCHCH](g)": 0.095, "CO(g)": 0.061, "CO2(g)": 0.0091}, "left_after_its_purge": {"O*": 14, "C2*": 6.7, "C*": 0.87}}, {"dose": "HCOOH", "gases_given_off_less_taken_up": {"HCOOH(g)": -15000000, "H2(g)": 15000000, "CO2(g)": 15000000, "CO(g)": 30, "H2O(g)": 1.0}, "left_after_its_purge": {"O*": 14}}]}, "simulated_window_up_to_400_°C": {"rev-vdW-DF2": "400 °C", "r²SCAN+rVV10": "400 °C", "optB88-vdW": "none", "RPBE": "none", "agreement": "The functionals disagree on whether there is one.", "rev-vdW-DF2, if every adsorbate crowds every other": "none", "what the precursor's own deposition leaves of each window if its carbon can also become graphite with no barrier": {"rev-vdW-DF2": "none", "r²SCAN+rVV10": "none"}, "caveat": "Within rev-vdW-DF2's window, a long dose of the precursor by itself favours solid C. It might go on decomposing on that solid, which the model can't show, so a real window may end far lower.", "solids_within_a_cycle": "At 400 °C rev-vdW-DF2 favours solid C after Mo(PhEt)2, by 0.50 eV an atom; and MoO2 after HCOOH, by 0.63 eV an atom. The model keeps such atoms on top, for another dose to remove, so a real film may be less pure, or that solid.", "self-limited growth, without the window's other conditions": {"rev-vdW-DF2": "400 °C", "r²SCAN+rVV10": "275 to 300 and 350 to 400 °C", "optB88-vdW": "none", "RPBE": "none"}}}